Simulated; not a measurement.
{"formula": "CsTl4Br5", "space_group": "Immm", "property": "electric field gradients and quadrupole couplings", "method": {"name": "r²SCAN+rVV10", "program": "dft", "known_error": "In our tests on 74 crystals, 83 quadrupole couplings of various elements lay typically 10% from the measured ones, and within 25% four times in five, though small ones can be far off."}, "notes": ["The gradients are for atoms at rest. Vzz is the tensor's principal value of largest size. A coupling is the size of eQVzz/h, for the isotope's tabulated quadrupole moment Q (Stone, IAEA, INDC(NDS)-0833, 2021). A site's number counts its element's sites in the structure's order.", "Spin–orbit coupling is left out, which can move the gradients at and beside Tl. In our tests it moved some heavy elements' by next to nothing, and Bi's in Bi₂Se₃ by over half.", "We haven't compared a gradient at Tl1 and Tl2 with measurement, so the known error doesn't cover it.", "The remaining notes are on the crystal's structure and ground state.", "Without spin–orbit coupling, the gap in r²SCAN+rVV10 of a halide of Tl or Pb is typically about 10% too narrow.", "With spin–orbit coupling a gap in r²SCAN+rVV10 is usually too narrow, so it needn't be nearer the real one than the gap without."], "caution": "Some of these results are doubtful; see the notes after them.", "values": {"sites": {"Cs": {"Vzz_1e21_V_per_m2": 5.67, "asymmetry": 0.92, "isotope": "133Cs", "quadrupole_coupling_size_MHz": 0.47, "highest_NQR_line_MHz": 0.091}, "Tl1": {"Vzz_1e21_V_per_m2": 3.49, "asymmetry": 0.32}, "Tl2": {"Vzz_1e21_V_per_m2": 2.59, "asymmetry": 0.29}, "Br1": {"Vzz_1e21_V_per_m2": -8.19, "asymmetry": 0.02, "Vzz_axis": "along b (towards a neighbouring Cs)", "isotope": "79Br", "quadrupole_coupling_size_MHz": 61.1, "highest_NQR_line_MHz": 30.6}, "Br2": {"Vzz_1e21_V_per_m2": 3.24, "asymmetry": 0.06, "Vzz_axis": "along b (towards a neighbouring Tl)", "isotope": "79Br", "quadrupole_coupling_size_MHz": 24.2, "highest_NQR_line_MHz": 12.1}, "Br3": {"Vzz_1e21_V_per_m2": 0.63, "asymmetry": 0.14, "Vzz_axis": "along a", "isotope": "79Br", "quadrupole_coupling_size_MHz": 4.68, "highest_NQR_line_MHz": 2.35}}}, "structure": {"cell": {"a": 4.734, "b": 6.741, "c": 23.806}, "sites": [["Cs", "2a", 0, 0, 0], ["Tl", "4i", 0, 0, 0.206], ["Tl", "4i", 0, 0, 0.3989], ["Br", "2d", 0.5, 0, 0.5], ["Br", "4j", 0.5, 0, 0.1115], ["Br", "4j", 0.5, 0, 0.3045]], "relaxed_in": "r²SCAN+rVV10", "starting_structure": "a calculated one from the Alexandria database"}, "ground_state": {"method": "r²SCAN+rVV10", "program": "dft", "energy_above_hull_meV_per_atom": 44, "magnetic_order": "none"}, "notes_on_the_results": {"notes": ["By Löwdin's projections, Br1's p orbital along the axis of Vzz holds 1.81 electrons, and the two across it 1.78 each on average; Br2's p orbital along the axis of Vzz holds 1.78 electrons, and the two across it 1.80 each on average; Br3's p orbital along the axis of Vzz holds 1.78 electrons, and the two across it 1.79 each on average. These counts move charge from anions to cations, so they compare only between sites with like neighbours, and to about 0.03 electron. In our tests an imbalance of under 0.2 electron followed the gradient poorly.", "Where the asymmetry is near 1, Vzz's sign and axis say little."]}, "run_times": {"this_property": ["r²SCAN+rVV10 single point with electric field gradients (10 atoms, 120 k-points): 18 s on 4 vCPUs (AMD EPYC).", "r²SCAN+rVV10 single point (10 atoms, 120 k-points): 23 s on 4 vCPUs (AMD EPYC).", "Together these used 2.7 vCPU-minutes."]}}